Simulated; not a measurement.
{"formula": "Ag2Cu2TiS4", "space_group": "I-42m", "property": "infrared spectrum", "method": {"name": "r²SCAN, from the harmonic vibrations at Γ and the Born charges", "program": "dft", "known_error": "In our tests of r²SCAN on 200 measured infrared and Raman lines of 41 crystals, half of the frequencies were within 1.6% and nine in ten within 7%, soft ones worst, but no intensity was compared with a measurement."}, "notes": ["By symmetry, the optical modes are 3A1 + B1, seen in Raman spectra alone; 4B2 + 7E, seen in both Raman and infrared spectra; and 2A2, seen in neither.", "Only a few kinds of bond are examined in naming a mode's motion, so it may also stretch others.", "The lines are at their harmonic, transverse frequencies. Stability away from Γ wasn't calculated. Intensities are areas, averaged over directions and for a mole of the formula as it's written. A relative one has the largest as 100, and is null where symmetry forbids the line. Brackets give the direction of the field that is absorbed. Only the main shares of the kinetic energy are given.", "The remaining notes are on the crystal's structure and ground state.", "r²SCAN puts Cu's and Ag's filled d levels too high, so such a compound's gap is typically 0.6 to 1.1 eV too narrow, and can close."], "structure": {"cell": {"a": 5.528, "c": 11.691}, "sites": [["Ag", "4e", 0, 0, 0.2545], ["Cu", "4c", 0, 0.5, 0], ["Ti", "2a", 0, 0, 0], ["S", "8i", 0.2453, 0.2453, 0.107]], "relaxed_in": "r²SCAN", "starting_structure": "a calculated one, made by putting other elements into a structure from the Materials Project or the Crystallography Open Database and relaxing it with the learned potential PET-OMat"}, "values": {"infrared_active_lines": 11, "strongest_line_cm-1": 426, "its_intensity_km_per_mol": 895, "total_intensity_km_per_mol": 1350, "highest_polar_longitudinal_frequency_cm-1": 445, "lines": [{"frequency_cm-1": 47, "symmetry": "E (⊥ c)", "relative_intensity": 0, "raman_active": true, "kinetic_energy": "Ag 78%"}, {"frequency_cm-1": 69, "symmetry": "E (⊥ c)", "relative_intensity": 2, "raman_active": true, "kinetic_energy": "Ag 66%, Cu 22%"}, {"frequency_cm-1": 83, "symmetry": "A2", "relative_intensity": null, "raman_active": false, "kinetic_energy": "Cu 88%"}, {"frequency_cm-1": 91, "symmetry": "A1", "relative_intensity": null, "raman_active": true, "kinetic_energy": "Ag 97%"}, {"frequency_cm-1": 118, "symmetry": "B2 (∥ c)", "relative_intensity": 1, "raman_active": true, "kinetic_energy": "Cu 56%, Ag 41%"}, {"frequency_cm-1": 124, "symmetry": "E (⊥ c)", "relative_intensity": 1, "raman_active": true, "kinetic_energy": "Cu 71%"}, {"frequency_cm-1": 179, "symmetry": "B2 (∥ c)", "relative_intensity": 3, "raman_active": true, "kinetic_energy": "Ti 43%, S 29%, Ag 18%"}, {"frequency_cm-1": 193, "symmetry": "E (⊥ c)", "relative_intensity": 6, "raman_active": true, "kinetic_energy": "Cu 49%, S 32%, Ti 16%"}, {"frequency_cm-1": 225, "symmetry": "E (⊥ c)", "relative_intensity": 0, "raman_active": true, "kinetic_energy": "S 83%", "motion": "stretches Cu–S"}, {"frequency_cm-1": 241, "symmetry": "B2 (∥ c)", "relative_intensity": 2, "raman_active": true, "kinetic_energy": "S 84%"}, {"frequency_cm-1": 245, "symmetry": "A2", "relative_intensity": null, "raman_active": false, "kinetic_energy": "S 88%", "motion": "stretches Cu–S"}, {"frequency_cm-1": 260, "symmetry": "E (⊥ c)", "relative_intensity": 1, "raman_active": true, "kinetic_energy": "S 80%", "motion": "stretches Cu–S"}, {"frequency_cm-1": 263, "symmetry": "A1", "relative_intensity": null, "raman_active": true, "kinetic_energy": "S 98%"}, {"frequency_cm-1": 272, "symmetry": "B1", "relative_intensity": null, "raman_active": true, "kinetic_energy": "S 100%", "motion": "stretches Cu–S"}, {"frequency_cm-1": 397, "symmetry": "A1", "relative_intensity": null, "raman_active": true, "kinetic_energy": "S 99%", "motion": "stretches Ti–S"}, {"frequency_cm-1": 420, "symmetry": "B2 (∥ c)", "relative_intensity": 34, "raman_active": true, "kinetic_energy": "S 60%, Ti 39%", "motion": "stretches Ti–S"}, {"frequency_cm-1": 426, "symmetry": "E (⊥ c)", "relative_intensity": 100, "raman_active": true, "kinetic_energy": "S 51%, Ti 47%", "motion": "stretches Ti–S"}]}, "ground_state": {"method": "r²SCAN", "program": "dft", "energy_above_hull_meV_per_atom": 0, "magnetic_order": "none"}, "notes_on_the_results": {"notes": ["The Born charges, as means over directions and each element's atoms, are 0.97 for Ag, 0.36 for Cu, 2.41 for Ti and −1.27 for S. A line's dipole needn't follow from the mean Born charges, since their principal values run from 0.01 to 0.63 for Cu and from −2.61 to −0.57 for S."]}, "run_times": {"this_property": ["r²SCAN DFPT Γ-point phonons, permittivity and Born charges with their ground state (9 atoms, 75 k-points, further k-points of its own for the field's response): 24 s on 16 vCPUs (AMD EPYC)."]}}